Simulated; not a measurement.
{"formula": "CaPb(CO3)2", "space_group": "R-3", "property": "band gap", "method": {"name": "HSE06, without phonons or spin–orbit coupling, but for the values that name the coupling", "program": "dft", "known_error": "In our tests on 56 compounds of Tl, Pb or Bi, HSE06 without spin–orbit coupling missed the measured gap by 0.5 eV on average, and was usually too wide."}, "notes": ["HSE06's band edges were sought on its k-mesh, at points where the ground state's bands lie at or near their edges, and where its own levels pointed to a narrower gap. So a place that symmetry doesn't fix is usually taken from those bands, and is only rough.", "The change that spin–orbit coupling makes to the gap is from HSE06 made self-consistent with it.", "In our tests on 16 gaps under 4 eV, HSE06 with the coupling was 0.2 eV narrower than measured on average, and it can be 1 eV narrower in an ionic crystal.", "Coordinates of k are in the reciprocal axes of the conventional cell."], "structure": {"cell": {"a": 5.15, "c": 17.542}, "sites": [["Ca", "3a", 0, 0, 0], ["Pb", "3b", 0, 0, 0.5], ["C", "6c", 0, 0, 0.2531], ["O", "18f", 0.0371, 0.2663, 0.7473]], "relaxed_in": "r²SCAN", "starting_structure": "a calculated one, made by putting other elements into a structure from the Materials Project or the Crystallography Open Database and relaxing it with the learned potential PET-OMat"}, "values": {"band_gap_eV": 5.62, "gap_type": "indirect", "valence_top_at": "near k = (0.11, 0.17, 0.54)", "conduction_bottom_at": "zone-boundary point k = (0.5, 0, 0.5)", "least_direct_gap_eV": 5.79, "least_direct_gap_at": "zone-boundary point k = (0.5, 0, 0.5)", "band_gap_with_spin_orbit_eV": 5.03, "least_direct_gap_with_spin_orbit_eV": 5.2}, "ground_state": {"method": "r²SCAN", "program": "dft", "energy_above_hull_meV_per_atom": 10, "band_gap_eV": 4.63, "band_gap_with_spin_orbit_eV": 4.05, "magnetic_order": "none"}, "run_times": {"this_property": ["HSE06 single point with band energies, 2 runs (10 atoms): 6 s (32 k-points, bands at 2 k-points) and 8 s (50 k-points, bands at 4 k-points) on 16 vCPUs (AMD EPYC).", "HSE06+SOC single point with band energies (10 atoms, 32 k-points, bands at 2 k-points): 30 s on 16 vCPUs (Intel Xeon 6975P-C).", "Together these used 12 vCPU-minutes."]}}